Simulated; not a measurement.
{"formula": "Ti2O3", "space_group": "C2/m", "property": "orbital make-up of the electronic states", "method": {"name": "r²SCAN+U (U = 1.4 eV on Ti), with Löwdin's projections of the states", "program": "our DFT code", "known_error": "In our tests on eleven compounds of Cr to Ni, VASP's U, which acts on other orbitals than our DFT code's, gave the d states 1 to 9 points more of the valence edge, in one made the lowest empty state another band's, and moved the d states' centre up by up to 0.4 eV and the anion's p down by up to 0.6 in the five where those were compared, while another choice of orbitals often changes a share by 10 to 60% of itself."}, "notes": ["Our DFT code projects the states on free atoms' orbitals, made orthogonal by Löwdin's method, and our own script averages over energy, so counts and shares are approximate.", "A shell's centre is the mean energy of the middle 80% of its filled states, over all its element's atoms, and its marks are the means around their 10% and 90% points. Its count includes its share of the bonds, so a formally empty shell has one too.", "What a shell has below the lowest energy that is counted, as in the 2s bands of N, O and F, is left out, so its count can be short.", "Energies are from the valence-band top, and states are counted down to −12 eV. A shell may have gaps between its marks, so its centre is a mean and needn't be a level. Weight in a distant band can pull a mark far out, and the centre too.", "The U lowers the filled states of the shell that it acts on and raises the empty ones, so these figures depend on its size.", "The shares of the highest filled and the lowest empty state are means over any states that are degenerate with them. Those within 0.3 eV can differ, since a flatter band nearby can outweigh that state.", "The rest of the states lies in shells that aren't named, such as most elements' outer s, or in no orbital, as between the atoms. Most metals' empty p shells aren't projected on, so their neighbours' counts and shares take in part of that weight.", "The remaining notes are on the crystal's structure and ground state.", "r²SCAN+U can choose the wrong magnetic order, or give one to a crystal that really has none.", "A U can give moments to a compound with one d electron that really has none, as it does the metal SrVO₃, and VO₂, whose ions really pair.", "With a U, an order of the d orbitals can distort a crystal far more than it really does."], "caution": "The crystal's structure or ground state is in some doubt; see the notes after the results.", "structure": {"cell": {"a": 9.679, "b": 2.907, "c": 6.994, "beta": 92.84}, "sites": [["Ti", "2a", 0, 0, 0], ["Ti", "2c", 0, 0, 0.5], ["Ti", "4i", 0.2467, 0, 0.2656], ["O", "4i", 0.1018, 0, 0.7546], ["O", "4i", 0.3548, 0, 0.5506], ["O", "4i", 0.3587, 0, 0.9141]], "relaxed_in": "r²SCAN+U (U = 1.4 eV on Ti)", "starting_structure": "a calculated one from the Open Quantum Materials Database"}, "values": {"filled_shells": {"Ti 3d": {"electrons_per_atom": 2.1, "centre_eV": -3.77, "lower_mark_eV": -7.2, "upper_mark_eV": -0.3}, "O 2p": {"electrons_per_atom": 5.0, "centre_eV": -5.38, "lower_mark_eV": -7.3, "upper_mark_eV": -3.6}}, "shares_within_0.3_eV_of_the_valence_band_top_percent": {"Ti 3d": 82, "O 2p": 16, "the rest": 2}, "shares_within_0.3_eV_of_the_conduction_band_bottom_percent": {"Ti 3d": 90, "O 2p": 7, "the rest": 3}, "shares_of_the_highest_filled_state_percent": {"Ti 3d": 84, "O 2p": 15, "the rest": 1}, "shares_of_the_lowest_empty_state_percent": {"Ti 3d": 93, "O 2p": 4, "the rest": 3}}, "ground_state": {"method": "r²SCAN+U", "program": "our DFT code", "energy_above_hull_meV_per_atom": 57, "magnetic_order": "antiferromagnetic"}, "notes_on_the_results": {"notes": ["The remaining notes are on the crystal's structure and ground state.", "The crystal's relaxation began in space group Fdd2 with 10 atoms in the primitive cell, and didn't keep that symmetry.", "The crystal lies 57 meV per atom above another structure of this formula, one from OQMD in space group Immm.", "Another structure of this formula, one from the Materials Project in space group C2/c, lies 45 meV per atom below the crystal.", "The electrons with a U may settle in several states, and this is the lowest that a search found in this cell."]}, "run_times": {"this_property": ["Our DFT code, r²SCAN+U single point with density of states (20 atoms, 100 k-points, 960-point k-mesh for the density of states, spin-polarised): 84 s on 16 vCPUs (AMD EPYC)."]}}